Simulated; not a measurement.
{"formula": "AgMgAsO4", "space_group": "I-4", "property": "point defect", "of": {"defect": "F on O's site"}, "method": {"name": "HSE06 supercell at one k-point, with the atoms held where r²SCAN left them after a search in PBEsol, and corrected for its size", "program": "VASP 6.6.1, with our DFT code for the band gap and the permittivities, and pydefect 0.10.1 for the correction"}, "notes": ["Charges from +1 to −1 were calculated, in a supercell of 56 atoms whose images lie 10.5 Å apart. There, at one mean-value k-point, away from Γ, VASP relaxed twelve defect structures with PBEsol, and then, with r²SCAN, the best at each charge that the defect held. A relaxation stops, often at its first step in the second functional, once it is predicted to gain under 4 meV more in the first or 8 meV in the second, and that gain is counted. One that runs out of steps may have up to 50 meV left. The size correction (after Kumagai and Oba) uses a static permittivity of 5.5 to 7.8 by axis.", "Only the nearest neighbours are listed, so longer bonds may be left out.", "The remaining notes are on the crystal's structure and ground state.", "r²SCAN puts Cu's and Ag's filled d levels too high, so such a compound's gap is typically 0.8 to 1.5 eV too narrow, and can close."], "caution": "Some of these results are doubtful; see the notes after them.", "values": {"host_band_gap_eV": 3.52, "stable_charges": [1, -1], "transition_levels": [{"charges": "+1/-1", "above_valence_band_eV": 2.28, "below_conduction_band_eV": 1.23}]}, "structure": {"cell": {"a": 5.25, "c": 7.857}, "sites": [["Ag", "2a", 0, 0, 0], ["Mg", "2b", 0, 0, 0.5], ["As", "2c", 0, 0.5, 0.25], ["O", "8g", 0.1494, 0.2806, 0.3713]], "relaxed_in": "r²SCAN", "starting_structure": "a calculated one from the Alexandria database"}, "ground_state": {"method": "r²SCAN", "program": "our DFT code", "energy_above_hull_meV_per_atom": 55, "magnetic_order": "none"}, "notes_on_the_results": {"notes": ["VASP then ran HSE06 on four of the defect's structures and on the perfect cell, with the atoms held. Those are the states that were stable in r²SCAN or might become so, and the hybrid hasn't tested any other charge. The valence-band top is the perfect cell's highest level, moved by r²SCAN's step from its k-point to the true top, and the gap of 3.5 eV is HSE06's by our DFT code.", "As the Fermi level rises through the gap, the defect's charge goes from +1 to −1. (+1/−1) lies 2.28 eV above the valence-band top and 1.23 eV below the conduction-band bottom. It takes more than one electron at once (negative U), and there the charge 0 lies 0.32 eV higher.", "Counting from the valence-band top, the study from r²SCAN's energies, in the same gap, has (+1/0) at 2.07 eV; (0/−1) at 2.26 eV. That study's energy at a charge of 0 isn't plain r²SCAN's, whose self-interaction tends to spread a carrier. The trapped electron's energy is taken from its orbital, as calculated in the same structure without that carrier. Not all of that study's levels are settled.", "At a charge of +1, it has 1 As at 1.82 Å and 1 Mg at 2.00 Å, where O had 1 As at 1.69 Å and 1 Mg at 1.95 Å. At a charge of −1, it has 1 Mg at 1.82 Å, where O had 1 As at 1.69 Å and 1 Mg at 1.95 Å (of which 1 As is now 3.26 Å away), and lies 0.7 Å off the site, and one As atom has moved 1.1 Å away from the defect's site.", "At a charge of 0, HSE06 leaves a force of 0.9 eV/Å, net of any in the perfect cell, on an atom of a localised state that misses being stable by 0.32 eV, so that state might gain up to some tenths of an eV by relaxing. With self-interaction taken out, the study in r²SCAN traps an electron 1.45 eV from the conduction-band bottom, at a charge of 0. Methods can differ by half an eV or more on such a carrier, even on one structure.", "HSE06 often makes so wide a gap too narrow, by a few tenths of an eV or, in the widest, by over 2 eV, so levels may lie further from one edge or both than is given, and one just inside the true gap may be missed."], "on_the_method": {"known_error": "Twenty donors' levels were 0.13 eV from measured ones on average, but the eight deeper than 0.1 eV were 0.3 off and the worst 1.2."}}, "run_times": {"this_property": ["Our DFT code, r²SCAN single point (7 atoms, 72 k-points): 6 s on 4 vCPUs (AMD EPYC).", "Our DFT code, HSE06 single point with band energies (7 atoms, 5×5×5 k-mesh, bands at 1 k-point): 24 s on 16 vCPUs (AMD EPYC).", "Our DFT code, r²SCAN single point with band energies (7 atoms, 6×6×6 k-mesh, bands at 4 k-points): 8 s on 4 vCPUs (AMD EPYC).", "Our DFT code, r²SCAN DFPT Γ-point phonons, permittivity and Born charges with their ground state (7 atoms, 5×5×5 k-mesh, further k-points of its own for the field's response): 15 s on 16 vCPUs (AMD EPYC).", "pydefect, finite-size charge corrections, 16 runs: 1 to 3 s each on 4 vCPUs, summing to 32 s.", "Its runs, timed or not, include those on the perfect crystal, and the semilocal search for the defect's structures."]}}